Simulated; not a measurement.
{"formula": "AgAuZn2", "space_group": "Fm-3m", "property": "surface energy and work function", "of": {"face": "(1 1 0)", "termination": "AgAuZn2, with AgAuZn2 at 2.22 Å beneath it as cut"}, "method": {"name": "r²SCAN on a slab", "program": "dft", "known_error": "In our r²SCAN tests, work functions were 0.2 eV too low on average and up to 0.7 (37 faces of 16 crystals), and five elements' mean surface energies within 21% of measurement; compounds' are untested."}, "notes": ["The surface stress is rough: in our test on one face of a metal, it went from 0.8 to 1.9 N/m with the mesh and the thickness.", "The cut breaks 14.3 Ag–Au (3.14 Å), 14.3 Ag–Zn (2.72 Å), 14.3 Au–Zn (2.72 Å) and 14.3 Zn–Zn (3.14 Å) bonds per nm², for the two new faces together.", "The slab is bare and stoichiometric. A learned potential (PET-OMat) chose its cut and starting positions, from which r²SCAN relaxed it. A reconstruction may have been missed, and no other thickness was tried.", "The values leave out spin–orbit coupling."], "caution": "The crystal's structure or ground state is in some doubt; see the notes after the results.", "structure": {"cell": {"a": 6.283}, "sites": [["Ag", "4a", 0, 0, 0], ["Au", "4b", 0.5, 0.5, 0.5], ["Zn", "8c", 0.25, 0.25, 0.25]], "relaxed_in": "r²SCAN", "starting_structure": "a measured one from the Crystallography Open Database", "slab": {"atoms": 28, "thickness_A": 15.6, "surface_cell": {"a": 4.44, "b": 6.28, "gamma": 90.0}}}, "values": {"surface_energy_J_per_m2": 0.95, "work_function_eV": 4.72, "tensile_surface_stress_averaged_over_directions_N_per_m": 2.6, "outer_atoms_move_out_from_slab_middle_A": {"Ag": 0.12, "Au": -0.08, "Zn": 0.05}}, "ground_state": {"method": "r²SCAN", "program": "dft", "energy_above_hull_meV_per_atom": 0, "magnetic_order": "none"}, "notes_on_the_results": {"notes": ["The remaining notes are on the crystal's structure and ground state.", "Learned potentials relaxed some other structures of this formula and put them higher, and DFT didn't calculate them, so one may still be lower."]}, "run_times": {"this_property": ["The learned potential PET-OMat, first guess at the structure, which DFT may not use (4 atoms): 8 s on 4 vCPUs (AMD EPYC).", "The learned potential PET-OMat, screening and relaxations of candidate slabs, 3 runs (at most 112 atoms): from 43 s (1 face) to 4.1 min (8 faces) on 16 vCPUs (AMD EPYC), summing to 5.5 min.", "r²SCAN relaxation in a fixed cell, 4 runs (cell with vacuum): from 26 s (16 atoms, 81 k-points, 8 steps) to 67 s (32 atoms, 45 k-points, 9 steps) on 16 vCPUs (AMD EPYC), summing to 3.0 min.", "r²SCAN single point, 6 runs: from 14 s (16 atoms, 169 k-points, cell with vacuum) to 67 s (32 atoms, 104 k-points, cell with vacuum) on 16 vCPUs (AMD EPYC), summing to 4.0 min.", "r²SCAN single point, 2 runs (4 atoms): 38 s (3,042 k-points) and 52 s (3,510 k-points) on 4 vCPUs (AMD EPYC).", "Together these used 3.5 vCPU-hours.", "These runs were for 4 cuts of its faces together."]}}